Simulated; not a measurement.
{"formula": "Sr7Sn3O2", "space_group": "Cmmm", "property": "orbital make-up of the electronic states", "method": {"name": "r²SCAN, with Löwdin's projections of the states", "program": "our DFT code", "known_error": "In our tests on 61 crystals, our DFT code and VASP agreed within 0.05 eV on a centre and 1 point on a share nine times in ten, but another choice of orbitals often changes a share by 10 to 60% of itself, and typically moves a centre by 0.1 eV, or by 0.3 for an early metal's d and 0.7 for a metal's p."}, "notes": ["Our DFT code projects the states on free atoms' orbitals, made orthogonal by Löwdin's method, and our own script averages over energy, so counts and shares are approximate.", "A shell's centre is the mean energy of the middle 80% of its filled states, over all its element's atoms, and its marks are the means around their 10% and 90% points. Its count includes its share of the bonds, so a formally empty shell has one too.", "What a shell has below the lowest energy that is counted, as in the 2s bands of N, O and F, is left out, so its count can be short.", "Energies are from the Fermi level, and states are counted down to −12 eV, or −17 for Sn 5s. A shell may have gaps between its marks, so its centre is a mean and needn't be a level. Weight in a distant band can pull a mark far out, and the centre too.", "Densities of states are of both spins, and are converged to about 5%, except beside narrow peaks and in dips. Those at the Fermi level are averaged over about 0.1 eV, so beside a steep edge they take in its tail.", "The rest of the states lies in shells that aren't named, such as most elements' outer s, or in no orbital, as between the atoms. Most metals' empty p shells aren't projected on, so their neighbours' counts and shares take in part of that weight.", "The empty d shell of Sr is projected on for the shares, and not for the counts.", "The d shell of Sr is wide enough to take in part of the neighbours' states, so its weight at the Fermi level can be too high.", "These states are calculated without spin–orbit coupling, which would split Sn 5p."], "structure": {"cell": {"a": 5.206, "b": 25.895, "c": 5.052}, "sites": [["Sr", "2a", 0, 0, 0], ["Sr", "4i", 0, 0.2011, 0], ["Sr", "4i", 0, 0.3995, 0], ["Sr", "4j", 0, 0.0983, 0.5], ["Sn", "2c", 0.5, 0, 0.5], ["Sn", "4j", 0, 0.3074, 0.5], ["O", "4i", 0, 0.0994, 0]], "relaxed_in": "r²SCAN", "starting_structure": "a calculated one from the Alexandria database"}, "values": {"filled_shells": {"Sn 5s": {"electrons_per_atom": 1.7, "centre_eV": -6.72, "lower_mark_eV": -7.2, "upper_mark_eV": -5.6}, "Sn 5p": {"electrons_per_atom": 4.1, "centre_eV": -1.3, "lower_mark_eV": -2.2, "upper_mark_eV": -0.3}, "O 2p": {"electrons_per_atom": 5.4, "centre_eV": -4.14, "lower_mark_eV": -4.6, "upper_mark_eV": -3.6}}, "states_at_the_fermi_level_per_eV_per_atom": 0.35, "mean_states_per_eV_per_atom_in_ranges_from_the_fermi_level": {"−1.5 to 0 eV": 0.54, "−0.3 to 0 eV": 0.52, "0 to 0.3 eV": 0.32, "0 to 1.5 eV": 0.18}, "shares_at_the_fermi_level_percent": {"Sn 5p": 52, "Sr 4d": 39, "Sn 5s": 2, "O 2p": 1, "the rest": 6}, "states_at_the_fermi_level_per_eV_per_atom_of_its_element": {"Sr 4d": 0.23, "Sn 5s": 0.028, "Sn 5p": 0.74, "O 2p": 0.014}}, "ground_state": {"method": "r²SCAN", "program": "our DFT code", "energy_above_hull_meV_per_atom": 99, "magnetic_order": "none"}, "notes_on_the_results": {"notes": ["Within 1.5 eV of the Fermi level the density of states, per eV and atom and averaged over about 0.1 eV, is highest (0.91) at −1.05 eV. It stays above half of that from −2.18 to −0.73 eV, which reaches beyond those 1.5 eV. Within 1.5 eV of the Fermi level it is lowest (0.041) at +0.80 eV."]}, "run_times": {"this_property": ["Our DFT code, r²SCAN single point with density of states, 2 runs (12 atoms, 7×7×7 k-mesh, 13×13×13 k-mesh for the density of states): 74 s to 2.0 min each on 16 vCPUs.", "Of these, the runs added for the analysis of the shells (methods run: r²SCAN) used 33 vCPU-minutes.", "Of these, the runs added for the analysis of the Fermi level (methods run: r²SCAN) used 20 vCPU-minutes.", "A calculation may also rest on runs that weren't added for it."]}}